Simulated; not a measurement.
{"formula": "C14H16N2S2", "space_group": "P2_1/c", "property": "band gap", "method": {"name": "HSE06, without phonons or spin–orbit coupling, but for the values that name the coupling", "program": "dft", "known_error": "In our tests on crystals of molecules or rare-gas atoms, HSE06's gap was 2 to 4.6 eV narrower than our G₀W₀'s and 3.8 narrower than one measured band gap, though 0.3 above one edge of absorption."}, "notes": ["HSE06's band edges were sought on its k-mesh, at points where the ground state's bands lie at or near their edges, and where its own levels pointed to a narrower gap. So a place that symmetry doesn't fix is usually taken from those bands, and is only rough.", "Coordinates of k are in the reciprocal axes of the conventional cell."], "structure": {"cell": {"a": 7.312, "b": 11.081, "c": 8.462, "beta": 111.55}, "sites": [["C", "4e", 0.0606, 0.0428, 0.0698], ["C", "4e", 0.177, 0.6456, 0.0331], ["C", "4e", 0.202, 0.0422, 0.3709], ["C", "4e", 0.2409, 0.6956, 0.1912], ["C", "4e", 0.2481, 0.5262, 0.0297], ["C", "4e", 0.2692, 0.1711, 0.3851], ["C", "4e", 0.3645, 0.0125, 0.6899], ["H", "4e", 0.025, 0.6252, 0.4372], ["H", "4e", 0.0787, 0.6893, 0.9198], ["H", "4e", 0.1925, 0.0694, 0.0453], ["H", "4e", 0.2042, 0.2202, 0.2662], ["H", "4e", 0.207, 0.7156, 0.7272], ["H", "4e", 0.2331, 0.2186, 0.4829], ["H", "4e", 0.4294, 0.1738, 0.4226], ["H", "4e", 0.441, 0.0973, 0.7275], ["N", "4e", 0.1121, 0.5157, 0.733], ["S", "4e", 0.3875, 0.5964, 0.3393]], "relaxed_in": "r²SCAN+rVV10", "starting_structure": "a measured one from the Crystallography Open Database"}, "values": {"band_gap_eV": 4.37, "gap_type": "indirect", "valence_top_at": "near k = (0.4, 0.02, −0.29)", "conduction_bottom_at": "Γ", "least_direct_gap_eV": 4.42, "least_direct_gap_at": "Γ", "band_gap_with_spin_orbit_eV": 4.37}, "ground_state": {"method": "r²SCAN+rVV10", "program": "dft", "energy_above_hull_meV_per_atom": 200, "band_gap_eV": 3.54, "magnetic_order": "none"}, "notes_on_the_results": {"notes": ["Spin–orbit coupling doesn't change the gap in r²SCAN on this structure, and so is taken not to change HSE06's."]}, "run_times": {"this_property": ["HSE06 single point with band energies (68 atoms, 12 k-points, bands at 8 k-points): 18 s on 32 vCPUs (AMD EPYC).", "r²SCAN single point, 2 runs (68 atoms): 8 s (20 k-points) and 22 s (72 k-points) on 16 vCPUs (Intel Xeon).", "r²SCAN single point with band energies, 3 runs (68 atoms, 20 k-points): from 9 s (bands at 27 k-points) to 29 s (bands at 69 k-points) on 16 vCPUs, summing to 49 s.", "r²SCAN+SOC single point with band energies (68 atoms, 20 k-points, with a search for the band edges over many further k-points): 21 s on 16 vCPUs (Intel Xeon).", "Together these used 36 vCPU-minutes.", "Of these, the runs added for a study of the band edges with spin–orbit coupling (methods run: r²SCAN, r²SCAN+SOC) used 27 vCPU-minutes.", "A calculation may also rest on runs that weren't added for it."]}}